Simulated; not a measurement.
{"formula": "Nb2Pd3Cu", "space_group": "P4/mmm", "property": "plasma frequency and Fermi velocity", "method": {"name": "r²SCAN", "program": "The DFT code and BoltzTraP2 26.3.1", "known_error": "In our tests on 28 metals, its plasma frequencies missed the measured ones by 13% in the median and were mostly too high, most of all in the magnets Fe and FeSn, at 1.7 and 2.6 times the measured."}, "notes": ["BoltzTraP2 interpolated the bands from 3750 irreducible k-points. The sums over the Fermi surface are at 300 K, without spin–orbit coupling. The plasma frequency is Drude's, unscreened. All electrons are taken to have one mean free path λ, which isn't calculated. Correlations that make electrons heavier are left out."], "structure": {"cell": {"a": 2.823, "c": 11.423}, "sites": [["Nb", "2g", 0, 0, 0.1781], ["Pd", "1c", 0.5, 0.5, 0], ["Pd", "2h", 0.5, 0.5, 0.3501], ["Cu", "1b", 0, 0, 0.5]], "relaxed_in": "r²SCAN", "starting_structure": "a calculated one from the Alexandria database"}, "values": {"plasma_frequency_eV": 5.2, "rms_fermi_velocity_1e5_m_per_s": 4.67, "resistivity_times_mean_free_path_1e-16_ohm_m2": 9.45, "lowest_plasma_frequency_eV": 4.81, "highest_plasma_frequency_eV": 5.38, "resistivity_times_mean_free_path_along_best_axis_1e-16_ohm_m2": 8.75, "resistivity_times_mean_free_path_along_worst_axis_1e-16_ohm_m2": 11.3}, "ground_state": {"method": "r²SCAN", "program": "dft", "energy_above_hull_meV_per_atom": 69, "magnetic_order": "none"}, "notes_on_the_results": {"notes": ["The plasma frequency is 5.38 eV in the ab plane and 4.81 along c, with a root mean square of 5.20. On their own k-mesh, these sums have 0.72 states per eV and atom at the Fermi level.", "The resistivity times λ is 8.75 × 10⁻¹⁶ Ω m² in the ab plane and 11.3 along c, with a harmonic mean of 9.45."]}, "run_times": {"this_property": ["r²SCAN single point with band energies, 6 runs (6 atoms, 484 k-points): from 14 s (bands at 90 k-points) to 28 s (bands at 320 k-points) on 4 vCPUs (AMD EPYC), summing to 2.2 min.", "r²SCAN single point with band energies, 5 runs (6 atoms, 484 k-points): from 10 s (bands at 540 k-points) to 14 s (bands at 1,250 k-points) on 16 vCPUs (AMD EPYC), summing to 60 s.", "BoltzTraP2, band interpolation and Boltzmann transport, 4 runs (6 atoms): from 7 s (7 bands, 90 irreducible k-points) to 21 s (9 bands, 1,356 irreducible k-points) on 4 vCPUs (AMD EPYC), summing to 51 s.", "BoltzTraP2, band interpolation and Boltzmann transport (6 atoms, 9 bands, 3,750 irreducible k-points): 96 s on 32 vCPUs (AMD EPYC).", "Together these used 79 vCPU-minutes."]}}